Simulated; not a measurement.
{"formula": "CoBr2", "space_group": "P-3m1", "property": "the elastic constants, and the bulk, shear and Young's moduli, in a hybrid", "method": {"name": "small strains in a hybrid, starting from the crystal as relaxed in HSEsol", "program": "dft", "run_in": "HSEsol", "as_run": ["The DFT code strained the relaxed crystal in HSEsol. Its stresses aren't corrected for its coarse k-mesh, since r²SCAN may not hold this insulator's state."], "by_quantity": ["bulk modulus: HSEsol, Hill's mean"], "in_general": "The crystal is strained slightly along each independent direction, in the hybrid that relaxed it and its own magnetic order. Each cell's atoms are relaxed on a coarse k-mesh, and r²SCAN's change of stress on a fine one corrects for that, except in a magnetic or correlated insulator, or where a strain nearly closes r²SCAN's gap. The moduli are Hill's means at 0 K. The DFT code relaxes the crystal and each strained cell's atoms, and gives the stresses. Our own scripts combine them and fit the constants."}, "caution": "Some of these results are doubtful; see the notes after them.", "values": {"bulk_modulus_in_GPa": 14, "shear_modulus_in_GPa": 8, "Young's_modulus_in_GPa": 21}, "structure": {"cell": {"a": 3.712, "c": 6.41}, "sites": [["Co", "1a", 0, 0, 0], ["Br", "2d", "1/3", "2/3", 0.2205]], "relaxed_in": "HSEsol", "starting_structure": "a calculated one from the Materials Project"}, "notes_on_the_results": {"notes": ["The DFT code strained the relaxed crystal in HSEsol. Its stresses aren't corrected for its coarse k-mesh, since r²SCAN may not hold this insulator's state.", "Elastic constants in GPa (atoms relaxed under strains of about 1%, x along a and y in the plane of a and b): C₁₁ = 68.3, C₁₂ = 21.6, C₁₃ = 2.0, C₃₃ = 6.4, C₄₄ = 1.9, C₁₄ = −0.5.", "A polycrystal, by Hill's mean: bulk modulus 13.8 GPa, shear modulus 8.5 GPa, Young's modulus 21.1 GPa, Poisson's ratio 0.24. The crystal is so anisotropic that the mean is only a rough guide, since Reuss's and Voigt's bounds put the bulk modulus between 6.0 and 21.6 GPa and the shear modulus between 3.7 and 13.3 GPa."]}, "run_times": {"this_calculation": ["HSEsol relaxation in a fixed cell for the elastic constants, 5 runs (6 atoms, 36 k-points, spin-polarised): from 20 s (1 step) to 3.0 min (4 steps) on 16 vCPUs (AMD EPYC), summing to 10 min."]}}